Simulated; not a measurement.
{"formula": "LiCl", "space_group": "Fm-3m", "property": "dielectric response", "method": {"name": "r²SCAN perturbation theory, at 0 K", "program": "dft", "known_error": "In our tests against measurements, in r²SCAN, electronic permittivities of main-group and closed-shell compounds were typically 4% too high (65 crystals), and static ones under 20 were 4% off (85, mostly measured at room temperature)."}, "notes": ["The indices and the reflectance, at normal incidence, hold well below the gap and above the vibrations, and the polarisability is by Clausius and Mossotti's relation.", "The listed frequencies are harmonic, at Γ and transverse, with each degenerate set given once. Stability away from Γ wasn't calculated.", "The remaining notes are on the crystal's structure and ground state.", "The gap of a halide in r²SCAN is typically 25 to 35% too narrow, by our tests."], "structure": {"cell": {"a": 5.113}, "sites": [["Li", "4a", 0, 0, 0], ["Cl", "4b", 0.5, 0.5, 0.5]], "relaxed_in": "r²SCAN", "starting_structure": "a measured one from the Crystallography Open Database"}, "values": {"static_permittivity": 12.3, "electronic_permittivity": 2.83, "ionic_permittivity": 9.43, "refractive_index": 1.68, "principal_refractive_indices": [1.681, 1.681, 1.681], "birefringence": 0.0, "reflectance_below_the_gap": 0.065, "electronic_polarisability_Å3_per_formula_unit": 3.02, "static_permittivity_tensor": [[12.3, 0, 0], [0, 12.3, 0], [0, 0, 12.3]], "electronic_permittivity_tensor": [[2.83, 0, 0], [0, 2.83, 0], [0, 0, 2.83]], "born_charges_e": [{"site": "Li", "mean": 1.17}, {"site": "Cl", "mean": -1.17}], "infrared_active_frequencies_cm-1": [192], "permittivity_that_each_adds": [9.43], "other_optical_frequencies_cm-1": [], "highest_polar_longitudinal_frequency_cm-1": 400}, "measured": ["The measured highest infrared-active phonon that isn't an LO mode is 201 cm⁻¹, by far-infrared transmission, on a film (Fuller, thesis, 1965).", "The measured static permittivity is 11.86, at room temperature (quoted by Li, Journal of Physical and Chemical Reference Data, 1976).", "The measured electronic permittivity is 2.78 (quoted by Onishi and Fu, arXiv:2406.06783, 2024).", "The measured refractive index is 1.662, for light of 589 nm, by the immersion method (quoted by Li, Journal of Physical and Chemical Reference Data, 1976).", "A measured frequency includes anharmonicity, which a harmonic one leaves out, and a mode that the measurement doesn't see can lie higher.", "A static permittivity can change greatly with temperature where a phonon is soft.", "An index that is measured with visible or near-infrared light lies above its long-wavelength limit, and the more so the nearer the light is to the gap.", "Measured: electronic permittivity 2.78.", "Measured: electronic permittivity 2.7 (NaCl type, infrared reflectivity oscillator fit).", "Measured: refractive index 1.662 (NaCl type, at 589 nm, 291 K).", "Measured: static permittivity 10.62 (at 166 kHz).", "Measured: static permittivity 11.95.", "Measured: static permittivity 12 (table mostly at 300 K).", "Measured: zone-centre LO phonon 398 cm⁻¹ (NaCl type, infrared reflectivity oscillator fit)."], "ground_state": {"method": "r²SCAN", "program": "dft", "energy_above_hull_meV_per_atom": 0, "magnetic_order": "none"}, "notes_on_the_results": {"notes": ["The ions' part of the static permittivity comes from the vibration at 192 cm⁻¹, whose kinetic energy is 84% Li and 16% Cl.", "The structure's symmetry forbids piezoelectricity."]}, "run_times": {"this_property": ["r²SCAN DFPT Γ-point phonons, permittivity and Born charges with their ground state (2 atoms, 7×7×7 k-mesh, further k-points of its own for the field's response): 6 s on 4 vCPUs (Intel Xeon 6975P-C)."]}}